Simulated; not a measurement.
{"film": "CoAl", "face": "CoAl(110)", "precursor": "Co(acac)3", "co_reactants": ["Al(CH3)3", "H2"], "abbreviations": {"Hacac": "acetylacetone (enol), C5H8O2", "acac": "acetylacetonate, C5H7O2"}, "about": "A calculated cycle of thermal atomic layer deposition (ALD), in growth on one face of the film itself, so it says nothing of nucleation on another material. Its values are calculated, and use a measurement only where they say so. The precursor and the process may never have been tried, and volatility wasn't calculated. * marks an adsorbed species, (g) a gas and (s) a solid. Formulas show which atoms are joined, and no multiple bonds.", "caveat": "In rev-vdW-DF2's tests of this slab with Cl, CO and an adatom, a finer k-mesh than the energies' moved an energy of adsorption by up to 0.02 eV (0.8%), a wider cell (where the site was the same) by 0.006 eV (0.3%), and more held layers by 0.04 eV (1.9%), where the percentages are of those energies' mean size. The clean slab has no moment in rev-vdW-DF2, but r²SCAN+rVV10 has a magnetic state that is 41 meV an atom lower, which isn't used.", "series": ["Thermal ALD on CoAl(110) with Al(CH3)3 and then H2, in which the metal's precursor changes", "Thermal ALD on CoAl(110) from Co(acac)3, in which the co-reactant changes", "Thermal ALD from Co(acac)3 and Al(CH3)3 and then H2, in which the film or its face changes"], "conditions": "Co(acac)3 at 10 Pa for 2 s, then Al(CH3)3 at 100 Pa for 10 s, then H2 at 100 Pa for 10 s, each followed by 5 s in vacuum. Single Al(CH3)3 units are in equilibrium with larger molecules, which are taken to land as such units with no barrier.", "method": {"slab": "The slab was cut from the crystal at rev-vdW-DF2's lattice (a = 2.839 Å), and is 6.2 Å thick, with its lowest 50% of atoms held and Al and Co outermost. It's the face that NiAl and RhAl have lowest in rev-vdW-DF2, and its surface energy is 5% above that of CoAl's own lowest, (210), at the middle of the film's range of chemical potentials.", "dft": "Plane-wave PAW DFT in our DFT code. Each adsorbed fragment and each step was calculated alone on a slab about 11 to 14 Å wide. Learned potentials proposed poses and paths, and rev-vdW-DF2 gave the structures and the adsorbates' harmonic vibrations. r²SCAN+rVV10, optB88-vdW and RPBE are single points on those. optB88-vdW is close kin to rev-vdW-DF2, so their agreement shows little. RPBE has no dispersion, and can leave a molecule unbound on those structures, which acts as a false barrier to its landing, so its kinetics means little for bulky precursors. r²SCAN+rVV10 would make this slab a magnet, so for states with a moment it ran without spin, and rev-vdW-DF2's change with spin was added. ", "network": "The steps were listed by rule: the loss of each ligand, the scissions of small fragments, chosen transfers of H and of ligands, and the ways to volatile products. A step outside that list may be faster. A metal complex or silane that any of our cycles doses is taken only in the pose in which it lands, even where a step makes it on the face. Some have a form that is lower by 0.2 to about 2 eV, so such a step can be far too slow. A larger ligand breaks down only by the one or two routes that a rough search with the learned potential PET-MAD found easiest, and takes H in one order. That choice matters: for one Ru precursor, adding other cycles' carbon fragments cut the growth 7 to 600 times, and the precursor's own deposition thousands of times. The co-reactant by itself runs on all this cycle's steps, which depend on the precursor's ligands, so its own deposit, and whether growth counts as self-limited, can differ greatly between cycles on one face.", "rates": "Harmonic transition-state theory, on the adsorbates' own modes less a saddle's lowest, with those under 50 cm⁻¹ raised to that, and ideal gases with their full entropy. There's no tunnelling, and equivalent paths count once. Diffusion and a molecule's landing in its adsorbed state are assumed to have no barrier. An atom joins or leaves a solid, with no barrier, as a bare adatom. On a flat face a lone one usually lies well above the solid, so the last ligand may leave more easily at a real step or island. A metal atom can also do so with one of the face's O, as at a kink, and in a further run with one halogen. Either can give etching, which may or may not be real. Where DFT's layers of a compound film's own elements, or of Al or Zn, gather into islands, atoms also pass straight between those and the solids, which can speed etching as well as growth, though a step's values are a lone adatom's. Other atoms first have to leave theirs.", "simulation": "Our own mean-field rate equations, with 15 sites a nm² and nothing fitted to measurements, ran from the clean face for up to 100 cycles. Residues can go on building up for thousands, so even a growth that isn't marked as still changing may later fall, or stop. By-products never return, one with a metal, Si or B but no C or H leaves no faster than its vapour pressure in that functional allows (where it isn't also a reactant, and the calculated solids and 100 Pa of O2 can make it up; RPBE's is often many powers of ten above the others', and can give false etching), and the face keeps its structure. In a cycle, residues stay on top and block the face, and a solid that their chemical potentials favour is only noted. The precursor was also run by itself, on the steps that all its cycles on this face share, and once more with its metal's carbides, nitrides, oxides and phosphides free to grow and one atomic layer of the film within reach. Any carbon of its own can also become graphite, with no barrier, in a third such run, and in no other. In those three its own O, and its N except on a nitride, are crowded as its other fragments are. No other solid has a surface of its own, so the model can miss the growth of an oxide that ends a real window. The cycles ended sooner only where they repeated exactly, or were very slow to integrate. Any others are marked as still changing if their deposit varied by over 5% plus 0.005 atoms a nm² in the last 30, unless they swing. A swing's mean can depend on the time steps. The metal and each calculated compound of the film's two elements can grow, with no barrier to nucleation or to mixing, though a bare metal atom reaches a compound only through its pure solid, and one atomic layer of the earlier film can react in each cycle, or in the whole of a reactant's run by itself. Many windows rest on that depth. Bare foreign adatoms that are under 1e-20 a site name no solid, unless the face also holds islands of them, or bare carbon chains.", "crowding": "A fragment's binding weakens as in DFT's layers of it, or of one with the same two or more atoms other than H, and steeply beyond the densest, which a small cell can make too sharp for a large ligand. Any other, and NH3, is raised by the layer's spreading pressure times its van der Waals footprint, and if it's volatile by at most its binding. Any attraction in DFT's layers is left out, unless single atoms gather into islands. A gas with a calculated vapour pressure counts as volatile above 1e-4 Pa, a sharp switch that can itself start or stop the growth. Only this cycle's own layers lend their curves, so another cycle on this face may crowd the same fragment differently. A molecule that may lie on top of the layer takes almost no room, so one that evaporates slowly can pile up past a layer. A metal complex's saddle is raised as its reactants are, and any other by the mean of its two sides. There are no hydrogen bonds between unlike species, so NH3 and H2O are hindered too much. In 5678 of our rev-vdW-DF2 calculations of a fragment or a saddle in a layer of another, made after this rule was chosen, the mean rise was 0.52 eV, and 0.80 eV by this rule, whose mean error was 0.50 eV (77% of the rises' mean size). 40% of those layers were of O, CO, Cl or F, and 75% on pure metals. A full layer can jam, since a step's products need their whole size in it, which can give a false lack of growth. Growth can be very sensitive to those sizes: making one residue 7% smaller cut one cycle's a hundredfold, and giving fragments that differ only in H their own sizes, in place of one, moved some onsets by over 200 K, in several functionals alike. The model also assumes that H crowds only H, that bare metal atoms crowd only each other, that a co-reactant's own O, N, halogen, Si, B, Al or Zn species crowd only each other (but for O beside a halide or oxide precursor), and that all the rest crowd each other. In DFT's layers those groups do crowd each other. The assumption stands in for a real layer's defects and for reactions on top of it, so the groups' amounts can add up to more than a real face holds. One further run has a single group. Where a layer was calculated in two cells, and its lone fragment binds more strongly in the wider one than in the narrower, that gain is left out, as is any smaller repulsion."}, "checks_against_measurements": ["This model missed our pass mark against published processes (70% of each outcome right, and temperatures within 50 K, better than guessing their median and 75% in order). So did an earlier version, whose cases guided its changes. It ran at its own doses, on flat faces, and is fitted to no case, but wasn't built blind to any. Growth counted, self-limited or not, at any temperature that the paper tried, unless one foreign solid stayed favoured. The figures are rev-vdW-DF2's. Its new cases are too few for a pass. Of 6 processes that grew the metal, it grew it in 3, but all of those are just old cases with one more dose. In 6 that grew an oxide or a nitride, it grew no metal, but nothing else either. For 7 precursors, its temperatures of decomposition were a mean 219 K from the published ones (42% of the absolute temperature; +162 K with its sign), or 120 K (23%; +40 K) if their carbon can become graphite, against 85 K for guessing their median. Many of the published ones are only upper bounds, and one is disputed. On the old cases, which are no test of the changes, it grew the metal in 19 of the 24 that did (RPBE in 4, and rev-vdW-DF2 in 2 if every adsorbate crowds every other), and wrongly in 3 of the 11 that didn't. It was off by 78 K (16%; +58 K) in 18 lowest reported temperatures of growth, against 47 K for guessing, and by 267 K (50%; +255 K) in 8 of decomposition, or 126 K (24%; +37 K) with graphite, against 86 K. Temperatures outside 50 to 650 °C count as those ends, and without graphite 9 of the 15 precursors didn't decompose below 650 °C. Most of the processes that grew the metal burn the ligands of Ru, Rh or Ir, and none confirms the model's growth from a chloride, or of a silicide or an aluminide.", "Against the tabulated enthalpies of 26 whole reactions of 12 precursors (halides, carbonyls and RuO₄), for each molecule of precursor, the mean absolute error was 1.57 eV (47% of the mean size) in rev-vdW-DF2, 1.59 (47%) in r²SCAN+rVV10, 1.94 (57%) in optB88-vdW and 1.76 (52%) in RPBE. Every one was too far uphill in every method, so the methods' spread doesn't show this error. VASP repeated three of them in all but RPBE, and was a further 0.05 to 0.36 eV uphill (2% to 13% of the error). In rev-vdW-DF2, 93 differences between them of over 0.3 eV (5.1 on average) were 15% off, and 95% had the right sign. So rev-vdW-DF2 missed our pass mark (0.5 eV and 15%). For 3 that burn two precursors' ligands, the mean absolute error was 5.53 eV (8.9% of the mean size) in rev-vdW-DF2, 4.46 (7.1%) in r²SCAN+rVV10, 5.67 (9.1%) in optB88-vdW and 4.88 (7.8%) in RPBE. So rev-vdW-DF2 missed our pass mark (the same).", "Against 15 barriers of small molecules on Ru, Rh, Ir and NiAl, derived from measurements (three are those of functionals that match molecular beams, one of them RPBE), the mean absolute error was 0.41 eV (46% of the mean size) in rev-vdW-DF2, 0.50 (55%) in r²SCAN+rVV10, 0.35 (39%) in optB88-vdW and 0.16 (18%) in RPBE. On average rev-vdW-DF2 put the 7 from the gas 0.56 eV (77%) too low, the 5 splittings on the surface 0.29 eV (31%) too low and the 3 recombinations 0.28 eV (22%) too high. In rev-vdW-DF2, 29 differences between them of over 0.2 eV (0.87 on average) were 58% off, and 86% had the right sign. So rev-vdW-DF2 missed our pass mark (0.2 eV and 25%, with differences under 50% off and 85% right in sign). RPBE met it. Trends between faces are barely tested. No measured case had a halogen, a precursor or a large ligand, or was on Mo or a silicide.", "Against 9 binding energies of H, O and small molecules on Ru, Rh and Ir, derived from measurements, the mean absolute error was 0.33 eV (29% of the mean size) in rev-vdW-DF2, 0.49 (43%) in r²SCAN+rVV10, 0.33 (29%) in optB88-vdW and 0.29 (25%) in RPBE. In rev-vdW-DF2, all of them were too strong. RPBE's error is mostly that of NH₃ and two alkanes, which it binds too weakly or not at all. In rev-vdW-DF2, 7 differences between them of over 0.2 eV (0.61 on average) were 25% off, and 100% had the right sign. So rev-vdW-DF2 missed our pass mark (0.2 eV and 25%, with differences under 50% off and 85% right in sign). Trends between faces are barely tested. No measured case had a halogen, a precursor or a large ligand, or was on Mo or a compound."], "this_network": {"fragments": 80, "steps": {"with a saddle": 107, "with no saddle on their lowest proposed path": 5, "with an estimated top": 4}, "layers": 14}, "how_steps_are_given": "Each functional's list is the reaction energy and the barrier (electronic, in eV), and log10 of the rate constant per second at 200, 300 and 400 °C. All are for the bare face, and count from reactants that lie apart, so crowding changes them. A rate is the constant times each reactant's coverage, and a landing's is for one site at its dose's pressure. The bonds and the prefactor are rev-vdW-DF2's, and the prefactor goes with the electronic barrier at 300 °C. The lists of fastest steps rank only scissions, chosen transfers and desorption, and not additions or most other reverse steps, which may be faster.", "cycle": {"simulation": "rev-vdW-DF2's at 375 °C", "outcome": "self-limited growth, off the film's composition, with solid Al4C3 favoured", "its last cycle's balance for each Co atom, to two figures, without traces but with side reactions, which an endless supply of gas can make huge": "Co(acac)3(g) + 9.1 Al(CH3)3(g) + 6.2 H2(g) → 0.015 Co2Al5(s) + 0.48 Co2Al9(s) + 4.6 Al(s) + 0.1 AlH2(acac)(g) + 1.9 CH3CHCH2(g) + 0.063 CH3CCH(g) + 4.5 C2H4(g) + 5.8 CO(g) + 21 CH4(g)", "route": "One closed route along that cycle's net flows, for one unit of Co2Al9. Others run beside it, so its net reaction needn't be the balance. On balance this route takes up no H2.", "net": {"reaction": "2 Co(acac)3(g) + 9 Al(CH3)3(g) → Co2Al9(s) + 9/2 CH3CHCH2(g) + 15/2 C2H4(g) + 12 CO(g) + 33/2 CH4(g)", "electronic energy, and free energy at 200, 300 and 400 °C with each gas at 1 bar, in eV": {"rev-vdW-DF2": [9.72, -10.02, -13.83, -17.55], "r²SCAN+rVV10": [12.62, -7.12, -10.92, -14.65], "optB88-vdW": [10.66, -9.08, -12.89, -16.61], "RPBE": [3.83, -15.91, -19.71, -23.44]}, "agreement": "The functionals agree on the sign at 300 °C, where they differ by up to 8.79 eV, or 61% of its mean size.", "by_other_methods": {"about": "Enthalpy at 298 K, partly from measurement. The gases and the solid's free atoms are in each method, in Gaussians, with rev-vdW-DF2's vibrations. The atoms condense by their elements' measured enthalpies of sublimation (CRC Handbook, 2000), and a compound forms from its elements in rev-vdW-DF2. It has no spin–orbit coupling, whose lowering of a heavy atom would put deposition further downhill. No rate or simulation uses it. Against the tabulated enthalpies of 12 reductions of gaseous halides and oxides by H₂, the mean absolute error was 0.46 eV (20% of the mean size) in ωB97M-V, 0.55 (23%) in ωB97M(2) and 0.35 (15%) in CCSD(T). So ωB97M-V missed our pass mark (0.5 eV and 15%). On the 26 reactions by which the slabs' methods were checked, the mean absolute error was 0.72 eV (21% of the mean size) in ωB97M-V, 0.85 (25%) in ωB97M(2) and 0.32 (9.4%) in CCSD(T). On the 3 that burn ligands, the mean absolute error was 1.68 eV (2.7% of the mean size) in ωB97M-V, 1.68 (2.7%) in ωB97M(2) and 0.32 (2.1%) in CCSD(T) (on the 1 that gave a value). No scored case had Rh or Ir. The double hybrid ωB97M(2) can break down on Ni and Co complexes: it gives 4.0 eV for Ni(CO)4 → Ni + 4 CO, over twice CCSD(T)'s 1.9. No scored case had Co.", "enthalpy_at_25_°C_eV": {"ωB97M-V": 5.37, "ωB97M(2)": 6.22}}}, "doses": [{"dose": "Co(acac)3", "sum": "2 Co(acac)3(g) + 9 Al* → Co2Al9(s) + 6 CCCHCC* + 18 H2(g) + 12 O*", "steps": [{"step": "Co(acac)3(g) → Co(acac)3*", "times": "2", "rev-vdW-DF2": [-2.26, 0.0, 3.6, 3.6, 3.6], "r²SCAN+rVV10": [-2.81, 0.0, 3.6, 3.6, 3.6], "optB88-vdW": [-2.21, 0.0, 3.6, 3.6, 3.6], "RPBE": [1.4, 1.4, -20.6, -18.0, -16.2]}, {"step": "Co(acac)3* → Co(CH3C(O)CHC(CH2)O)(acac)2* + H*", "times": "2", "rev-vdW-DF2": [-1.27, 0.17, 11.9, 12.0, 12.1], "r²SCAN+rVV10": [-1.25, 0.2, 11.6, 11.8, 11.9], "optB88-vdW": [-1.11, 0.25, 11.1, 11.4, 11.5], "RPBE": [0.01, 10.1, 10.6, 10.9], "bonds_at_the_saddle": "C–H 1.35 Å", "log10_prefactor": 13.5}, {"step": "Co(CH3C(O)CHC(CH2)O)(acac)2* → Co(acac)2* + CH3C(O)CHC(CH2)O*", "times": "2", "note": "Its lowest proposed path had no saddle. Any further barrier is the height of a pose on that path over the lowest one.", "rev-vdW-DF2": [-1.16, 0.19, 11.8, 12.2, 12.5], "r²SCAN+rVV10": [-1.12, 10.7, 11.3, 11.7], "optB88-vdW": [-1.0, 0.2, 11.7, 12.2, 12.5], "RPBE": [-1.45, 0.0, 13.0, 13.1, 13.1], "log10_prefactor": 13.9}, {"step": "Co(acac)2* → Co(CH3C(O)CHC(CH2)O)(acac)* + H*", "times": "2", "rev-vdW-DF2": [-0.17, 0.57, 8.5, 9.3, 9.9], "r²SCAN+rVV10": [-0.16, 0.56, 8.7, 9.4, 10.0], "optB88-vdW": [-0.28, 0.58, 8.4, 9.2, 9.8], "RPBE": [-0.62, 0.63, 7.8, 8.8, 9.4], "bonds_at_the_saddle": "C–H 1.52 Å", "log10_prefactor": 14.3}, {"step": "Co(CH3C(O)CHC(CH2)O)(acac)* → Co(acac)* + CH3C(O)CHC(CH2)O*", "times": "2", "note": "Its top is the highest of several saddles.", "rev-vdW-DF2": [-0.45, 0.68, 6.3, 7.5, 8.4], "r²SCAN+rVV10": [-0.1, 1.8, 3.9, 5.3], "optB88-vdW": [-0.27, 0.66, 6.5, 7.7, 8.5], "RPBE": [-0.25, 0.25, 10.8, 11.3, 11.6], "bonds_at_the_saddle": "Co–O 1.98 Å", "log10_prefactor": 13.5}, {"step": "Co(acac)* → Co(CH3C(O)CHC(CH2)O)* + H*", "times": "2", "rev-vdW-DF2": [-0.31, 0.85, 5.7, 7.1, 8.1], "r²SCAN+rVV10": [0.86, 5.6, 7.0, 8.0], "optB88-vdW": [-0.26, 0.84, 5.8, 7.2, 8.2], "RPBE": [-0.51, 0.45, 10.0, 10.7, 11.1], "bonds_at_the_saddle": "C–H 1.47 Å", "log10_prefactor": 14.6}, {"step": "Co(CH3C(O)CHC(CH2)O)* → Co* + CH3C(O)CHC(CH2)O*", "times": "2", "rev-vdW-DF2": [-0.03, 0.49, 6.9, 7.7, 8.4], "r²SCAN+rVV10": [0.1, 6.6, 7.5, 8.2], "optB88-vdW": [0.03, 0.51, 6.7, 7.6, 8.2], "RPBE": [0.47, 0.95, 2.0, 3.7, 4.9], "bonds_at_the_saddle": "Co–O 2.30 Å", "log10_prefactor": 12.1}, {"step": "CH3C(O)CHC(CH2)O* → CH3CCHC(CH2)O* + O*", "times": "6", "rev-vdW-DF2": [-0.26, 0.77, 5.6, 6.9, 7.9], "r²SCAN+rVV10": [-0.47, 0.78, 5.4, 6.8, 7.7], "optB88-vdW": [-0.35, 0.71, 6.2, 7.4, 8.3], "RPBE": [-0.2, 0.93, 3.9, 5.5, 6.7], "bonds_at_the_saddle": "C–O 1.95 Å", "log10_prefactor": 13.7}, {"step": "CH3CCHC(CH2)O* → CH3CCHCCH2* + O*", "times": "6", "rev-vdW-DF2": [-0.65, 0.54, 8.4, 9.3, 9.9], "r²SCAN+rVV10": [-0.66, 0.66, 7.0, 8.1, 8.9], "optB88-vdW": [-0.71, 8.6, 9.4, 10.0], "RPBE": [0.61, 7.6, 8.6, 9.3], "bonds_at_the_saddle": "C–O 1.75 Å", "log10_prefactor": 14.0}, {"step": "CH3CCHCCH2* → CH3CCHCCH* + H*", "times": "6", "rev-vdW-DF2": [-0.69, 0.2, 12.2, 12.4, 12.5], "r²SCAN+rVV10": [-0.86, 0.14, 12.9, 12.9, 13.0], "optB88-vdW": [-0.63, 0.28, 11.3, 11.7, 11.9], "RPBE": [-0.6, 0.27, 11.4, 11.8, 12.0], "bonds_at_the_saddle": "C–H 1.53 Å", "log10_prefactor": 14.2}, {"step": "CH3CCHCCH* → CH2CCHCCH* + H*", "times": "6", "rev-vdW-DF2": [-0.32, 0.72, 5.9, 7.0, 7.8], "r²SCAN+rVV10": [-0.46, 0.74, 5.7, 6.9, 7.7], "optB88-vdW": [-0.22, 0.86, 4.5, 5.8, 6.8], "RPBE": [-0.15, 0.93, 3.7, 5.2, 6.3], "bonds_at_the_saddle": "C–H 1.55 Å", "log10_prefactor": 13.4}, {"step": "CH2CCHCCH* → CHCCHCCH* + H*", "times": "6", "rev-vdW-DF2": [-0.4, 0.42, 9.7, 10.2, 10.6], "r²SCAN+rVV10": [-0.47, 0.4, 9.8, 10.4, 10.8], "optB88-vdW": [-0.3, 0.53, 8.5, 9.2, 9.8], "RPBE": [-0.24, 0.57, 8.0, 8.8, 9.5], "bonds_at_the_saddle": "C–H 1.57 Å", "log10_prefactor": 13.9}, {"step": "CHCCHCCH* → CHCCHCC* + H*", "times": "6", "rev-vdW-DF2": [-0.05, 0.84, 5.5, 6.9, 7.9], "r²SCAN+rVV10": [-0.09, 0.86, 5.3, 6.7, 7.7], "optB88-vdW": [-0.03, 0.87, 5.2, 6.6, 7.6], "RPBE": [-0.02, 0.88, 5.1, 6.5, 7.6], "bonds_at_the_saddle": "C–H 1.53 Å", "log10_prefactor": 14.3}, {"step": "CHCCHCC* → CCCHCC* + H*", "times": "6", "rev-vdW-DF2": [0.23, 1.04, 3.6, 5.3, 6.6], "r²SCAN+rVV10": [0.2, 1.13, 2.6, 4.5, 5.9], "optB88-vdW": [0.27, 1.06, 3.4, 5.2, 6.4], "RPBE": [0.28, 1.09, 3.0, 4.8, 6.1], "bonds_at_the_saddle": "C–H 1.60 Å", "log10_prefactor": 14.5}, {"step": "2 H* → H2*, with no saddle by assumption", "times": "18", "note": "Many starts of H2* fell apart as they relaxed on the learned potential PET-MAD, so the simulation lets it split and rejoin with no saddle, beside any path that has one. DFT didn't test that.", "reaction_energy_eV": {"rev-vdW-DF2": 1.43, "r²SCAN+rVV10": 1.67, "optB88-vdW": 1.3, "RPBE": 1.2}}, {"step": "H2* → H2(g)", "times": "18", "rev-vdW-DF2": [0.04, 0.04, 11.6, 11.5, 11.4], "r²SCAN+rVV10": [0.04, 0.04, 11.7, 11.6, 11.5], "optB88-vdW": [0.05, 0.05, 11.5, 11.4, 11.3], "RPBE": [0.0, 0.0, 12.1, 11.9, 11.8], "log10_prefactor": 11.9}, {"step": "Co* → Co(s)", "times": "2", "note": "r²SCAN+rVV10's energy is left out, since the adatom's borrowed change with spin wouldn't cancel against the solid's own. That functional's simulation still uses it.", "reaction_energy_eV": {"rev-vdW-DF2": -0.96, "optB88-vdW": -0.91, "RPBE": -0.7}}, {"step": "2/9 Co(s) + Al* → 1/9 Co2Al9(s)", "times": "9", "reaction_energy_eV": {"rev-vdW-DF2": 0.15, "r²SCAN+rVV10": 0.2, "optB88-vdW": 0.17, "RPBE": -0.04}}]}, {"dose": "Al(CH3)3", "sum": "9 Al(CH3)3(g) + 6 Al* + 12 O* → 15 Al(CH3)* + 12 CO(g) + 18 H2(g)", "steps": [{"step": "Al(CH3)3(g) → Al(CH3)3*", "times": "9", "rev-vdW-DF2": [-1.33, 0.0, 5.0, 4.9, 4.9], "r²SCAN+rVV10": [-1.7, 0.0, 5.0, 4.9, 4.9], "optB88-vdW": [-1.21, 0.0, 5.0, 4.9, 4.9], "RPBE": [-0.18, 0.0, 0.6, 0.4, 0.4]}, {"step": "Al(CH3)3* → Al(CH3)2* + CH3*, with no saddle by assumption", "times": "9", "note": "Many starts of Al(CH3)3* fell apart as they relaxed on the learned potential PET-MAD, so the simulation lets it split and rejoin with no saddle, beside any path that has one. DFT didn't test that.", "reaction_energy_eV": {"rev-vdW-DF2": -0.59, "r²SCAN+rVV10": -0.49, "optB88-vdW": -0.59, "RPBE": -0.69}}, {"step": "Al(CH3)2* → Al(CH3)* + CH3*", "times": "9", "note": "Its lowest proposed path had no saddle. Any further barrier is the height of a pose on that path over the lowest one.", "rev-vdW-DF2": [-0.71, 0.0, 13.0, 12.8, 12.6], "r²SCAN+rVV10": [-0.95, 0.0, 13.0, 13.1, 13.1], "optB88-vdW": [-0.56, 0.0, 12.2, 12.0, 11.9], "RPBE": [-0.51, 0.0, 11.5, 11.5, 11.5], "log10_prefactor": 12.8}, {"step": "Al* + CH3* → Al(CH3)*", "times": "6", "rev-vdW-DF2": [-0.53, 0.76, 5.1, 6.6, 7.6], "r²SCAN+rVV10": [-0.5, 0.88, 3.8, 5.5, 6.6], "optB88-vdW": [-0.64, 0.72, 5.5, 6.9, 7.8], "RPBE": [-0.96, 0.7, 5.8, 7.1, 8.0], "bonds_at_the_saddle": "Al–C 2.38 Å", "log10_prefactor": 13.2}, {"step": "CH3* → CH2* + H*", "times": "12", "rev-vdW-DF2": [-0.11, 0.39, 9.9, 10.5, 10.9], "r²SCAN+rVV10": [-0.19, 0.43, 9.5, 10.2, 10.6], "optB88-vdW": [-0.01, 0.43, 9.4, 10.1, 10.6], "RPBE": [-0.02, 0.44, 9.4, 10.1, 10.5], "bonds_at_the_saddle": "C–H 1.72 Å", "log10_prefactor": 13.9}, {"step": "CH2* → CH* + H*", "times": "12", "rev-vdW-DF2": [-0.65, 0.05, 12.9, 12.9, 12.9], "r²SCAN+rVV10": [-0.65, 0.06, 12.8, 12.8, 12.9], "optB88-vdW": [-0.65, 0.06, 12.7, 12.8, 12.8], "RPBE": [-0.62, 0.06, 12.8, 12.8, 12.9], "bonds_at_the_saddle": "C–H 1.50 Å", "log10_prefactor": 13.3}, {"step": "CH* + O* → HCO*", "times": "12", "rev-vdW-DF2": [0.74, 1.21, 0.0, 2.2, 3.8], "r²SCAN+rVV10": [0.81, 1.32, -1.2, 1.3, 3.0], "optB88-vdW": [0.81, 1.26, -0.6, 1.8, 3.4], "RPBE": [1.21, 0.0, 2.3, 3.8], "bonds_at_the_saddle": "C–O 1.72 Å", "log10_prefactor": 12.9}, {"step": "HCO* → CO* + H*", "times": "12", "rev-vdW-DF2": [-1.13, 0.62, 7.3, 8.4, 9.1], "r²SCAN+rVV10": [-1.18, 0.78, 5.6, 6.9, 7.9], "optB88-vdW": [0.62, 7.3, 8.3, 9.1], "RPBE": [-1.38, 0.56, 7.9, 8.9, 9.5], "bonds_at_the_saddle": "C–H 1.15 Å", "log10_prefactor": 13.8}, {"step": "CO* → CO(g)", "times": "12", "rev-vdW-DF2": [2.3, 2.3, -7.9, -3.8, -0.9], "r²SCAN+rVV10": [2.53, 2.53, -10.3, -5.8, -2.6], "optB88-vdW": [2.23, 2.23, -7.1, -3.2, -0.4], "RPBE": [1.9, 1.9, -3.6, -0.3, 2.1], "log10_prefactor": 16.4}, {"step": "2 H* → H2*, with no saddle by assumption", "times": "18", "values": "as above"}, {"step": "H2* → H2(g)", "times": "18", "values": "as above"}]}, {"dose": "H2", "sum": "15 Al(CH3)* + 6 CCCHCC* + 36 H2(g) → 15 Al* + 9/2 CH3CHCH2(g) + 15/2 C2H4(g) + 33/2 CH4(g)", "steps": [{"step": "H2(g) → H2*", "times": "36", "rev-vdW-DF2": [-0.04, 0.0, 5.8, 5.7, 5.7], "r²SCAN+rVV10": [-0.04, 0.0, 5.8, 5.7, 5.7], "optB88-vdW": [-0.05, 0.0, 5.8, 5.7, 5.7], "RPBE": [0.0, 0.0, 5.8, 5.7, 5.7]}, {"step": "Al(CH3)* → Al* + CH3*", "times": "15", "rev-vdW-DF2": [0.53, 1.29, -1.5, 0.8, 2.4], "r²SCAN+rVV10": [0.5, 1.38, -2.5, 0.0, 1.7], "optB88-vdW": [0.64, 1.37, -2.4, 0.1, 1.8], "RPBE": [0.96, 1.66, -5.5, -2.5, -0.4], "bonds_at_the_saddle": "Al–C 2.38 Å", "log10_prefactor": 12.1}, {"step": "H2* → 2 H*, with no saddle by assumption", "times": "36", "note": "Many starts of H2* fell apart as they relaxed on the learned potential PET-MAD, so the simulation lets it split and rejoin with no saddle, beside any path that has one. DFT didn't test that.", "reaction_energy_eV": {"rev-vdW-DF2": -1.43, "r²SCAN+rVV10": -1.67, "optB88-vdW": -1.3, "RPBE": -1.2}}, {"step": "CCCHCC* + H* → CHCCHCC*", "times": "6", "rev-vdW-DF2": [-0.23, 0.81, 4.1, 5.7, 6.7], "r²SCAN+rVV10": [-0.2, 0.93, 2.8, 4.6, 5.8], "optB88-vdW": [-0.27, 0.78, 4.4, 5.9, 6.9], "RPBE": [-0.28, 0.81, 4.1, 5.6, 6.7], "bonds_at_the_saddle": "C–H 1.60 Å", "log10_prefactor": 12.8}, {"step": "CHCCHCC* → CHCC* + CHC*", "times": "6", "rev-vdW-DF2": [0.85, 1.64, -3.8, -0.8, 1.3], "r²SCAN+rVV10": [0.85, 1.66, -4.0, -1.0, 1.2], "optB88-vdW": [0.79, 1.63, -3.7, -0.7, 1.4], "RPBE": [0.99, 1.71, -4.5, -1.4, 0.8], "bonds_at_the_saddle": "C–C 2.17 Å", "log10_prefactor": 13.6}, {"step": "CHCC* → CCC* + H*", "times": "3/2", "rev-vdW-DF2": [-0.13, 0.68, 7.2, 8.2, 9.0], "r²SCAN+rVV10": [-0.19, 0.71, 6.8, 7.9, 8.7], "optB88-vdW": [-0.05, 0.75, 6.4, 7.6, 8.5], "RPBE": [-0.15, 0.69, 7.1, 8.1, 8.9], "bonds_at_the_saddle": "C–H 1.68 Å", "log10_prefactor": 14.2}, {"step": "CHCC* + H* → CH2CC*", "times": "9/2", "rev-vdW-DF2": [-0.03, 0.8, 4.1, 5.7, 6.7], "r²SCAN+rVV10": [0.09, 0.86, 3.5, 5.1, 6.3], "optB88-vdW": [-0.1, 0.85, 3.6, 5.2, 6.3], "RPBE": [-0.39, 0.74, 4.8, 6.2, 7.2], "bonds_at_the_saddle": "C–H 1.62 Å", "log10_prefactor": 12.7}, {"step": "CH2CC* + H* → CH3CC*", "times": "9/2", "rev-vdW-DF2": [-0.12, 0.87, 3.2, 4.8, 5.9], "r²SCAN+rVV10": [-0.1, 0.9, 2.9, 4.5, 5.7], "optB88-vdW": [-0.16, 0.89, 3.1, 4.7, 5.8], "RPBE": [-0.19, 0.97, 2.2, 4.0, 5.2], "bonds_at_the_saddle": "C–H 1.59 Å", "log10_prefactor": 12.5}, {"step": "CH3CC* + H* → CH3CCH*", "times": "9/2", "rev-vdW-DF2": [-0.12, 0.87, 3.9, 5.5, 6.7], "r²SCAN+rVV10": [-0.15, 0.93, 3.2, 5.0, 6.2], "optB88-vdW": [-0.15, 0.88, 3.7, 5.4, 6.5], "RPBE": [-0.07, 0.88, 3.8, 5.5, 6.6], "bonds_at_the_saddle": "C–H 1.55 Å", "log10_prefactor": 13.2}, {"step": "CH3CCH* + H* → CH3CHCH*", "times": "9/2", "rev-vdW-DF2": [0.77, 1.32, -1.3, 1.2, 2.9], "r²SCAN+rVV10": [0.97, 1.51, -3.3, -0.5, 1.5], "optB88-vdW": [0.71, 1.29, -1.0, 1.5, 3.2], "RPBE": [0.61, 1.29, -1.0, 1.4, 3.1], "bonds_at_the_saddle": "C–H 1.51 Å", "log10_prefactor": 12.8}, {"step": "CH3CHCH* + H* → CH3CHCH2*", "times": "9/2", "rev-vdW-DF2": [0.23, 0.5, 7.5, 8.5, 9.1], "r²SCAN+rVV10": [0.25, 7.3, 8.3, 9.0], "optB88-vdW": [0.21, 7.3, 8.3, 9.0], "RPBE": [0.21, 7.3, 8.3, 9.1], "bonds_at_the_saddle": "C–H 1.68 Å", "log10_prefactor": 12.9}, {"step": "CH3CHCH2* → CH3CHCH2(g)", "times": "9/2", "rev-vdW-DF2": [1.39, 1.39, 3.3, 5.8, 7.6], "r²SCAN+rVV10": [1.67, 1.67, 0.3, 3.4, 5.5], "optB88-vdW": [1.25, 1.25, 4.8, 7.0, 8.6], "RPBE": [0.44, 0.44, 13.0, 13.1, 13.1], "log10_prefactor": 18.0}, {"step": "CCC* → C2* + C*", "times": "3/2", "rev-vdW-DF2": [-0.07, 1.19, 0.1, 2.3, 3.8], "r²SCAN+rVV10": [-0.11, 1.14, 0.7, 2.8, 4.3], "optB88-vdW": [-0.14, 1.2, 0.0, 2.2, 3.8], "RPBE": [0.18, 1.41, -2.2, 0.4, 2.2], "bonds_at_the_saddle": "C–C 1.86 Å", "log10_prefactor": 12.8}, {"step": "C2* + H* → CHC*", "times": "3/2", "rev-vdW-DF2": [-0.28, 1.02, 2.3, 4.2, 5.5], "r²SCAN+rVV10": [-0.32, 1.02, 2.3, 4.2, 5.5], "optB88-vdW": [-0.27, 1.06, 1.8, 3.8, 5.2], "RPBE": [-0.35, 0.99, 2.5, 4.4, 5.7], "bonds_at_the_saddle": "C–H 1.62 Å", "log10_prefactor": 13.1}, {"step": "CHC* + H* → CH2C*", "times": "15/2", "rev-vdW-DF2": [0.02, 0.92, 3.8, 5.5, 6.7], "r²SCAN+rVV10": [0.06, 0.96, 3.3, 5.1, 6.4], "optB88-vdW": [0.0, 0.95, 3.4, 5.2, 6.5], "RPBE": [-0.16, 0.81, 4.9, 6.4, 7.5], "bonds_at_the_saddle": "C–H 1.48 Å", "log10_prefactor": 13.6}, {"step": "CH2C* + H* → CH2CH*", "times": "15/2", "rev-vdW-DF2": [0.51, 0.88, 3.4, 5.1, 6.2], "r²SCAN+rVV10": [0.62, 1.01, 2.1, 4.0, 5.3], "optB88-vdW": [0.47, 0.86, 3.6, 5.2, 6.4], "RPBE": [0.46, 0.91, 3.1, 4.8, 6.0], "bonds_at_the_saddle": "C–H 1.58 Å", "log10_prefactor": 12.8}, {"step": "CH2CH* + H* → C2H4*", "times": "15/2", "rev-vdW-DF2": [0.2, 0.5, 7.4, 8.4, 9.1], "r²SCAN+rVV10": [0.22, 7.3, 8.3, 9.0], "optB88-vdW": [0.18, 7.3, 8.3, 9.0], "RPBE": [0.16, 0.51, 7.4, 8.3, 9.0], "bonds_at_the_saddle": "C–H 1.70 Å", "log10_prefactor": 12.8}, {"step": "C2H4* → C2H4(g)", "times": "15/2", "rev-vdW-DF2": [1.4, 1.4, 2.4, 5.0, 6.7], "r²SCAN+rVV10": [1.69, 1.69, -0.7, 2.4, 4.5], "optB88-vdW": [1.25, 1.25, 4.0, 6.3, 7.8], "RPBE": [0.61, 0.61, 10.8, 11.9, 12.6], "log10_prefactor": 17.2}, {"step": "C* + H* → CH*", "times": "3/2", "rev-vdW-DF2": [0.14, 1.04, 2.1, 4.0, 5.4], "r²SCAN+rVV10": [0.25, 1.4, 3.5, 4.9], "optB88-vdW": [0.1, 1.05, 2.0, 3.9, 5.3], "RPBE": [-0.11, 1.03, 2.2, 4.1, 5.5], "bonds_at_the_saddle": "C–H 1.53 Å", "log10_prefactor": 13.2}, {"step": "CH* + H* → CH2*", "times": "3/2", "rev-vdW-DF2": [0.65, 0.69, 5.7, 7.0, 8.0], "r²SCAN+rVV10": [0.65, 0.7, 5.6, 6.9, 7.9], "optB88-vdW": [0.65, 0.71, 5.5, 6.9, 7.9], "RPBE": [0.62, 0.68, 5.8, 7.1, 8.1], "bonds_at_the_saddle": "C–H 1.50 Å", "log10_prefactor": 13.1}, {"step": "CH2* + H* → CH3*", "times": "3/2", "rev-vdW-DF2": [0.11, 0.5, 6.8, 7.8, 8.6], "r²SCAN+rVV10": [0.19, 0.62, 5.5, 6.8, 7.7], "optB88-vdW": [0.01, 0.44, 7.4, 8.3, 9.0], "RPBE": [0.02, 0.45, 7.3, 8.2, 8.9], "bonds_at_the_saddle": "C–H 1.72 Å", "log10_prefactor": 12.2}, {"step": "CH3* + H* → CH4*", "times": "33/2", "rev-vdW-DF2": [0.46, 1.06, 2.0, 4.1, 5.6], "r²SCAN+rVV10": [0.7, 1.21, 0.3, 2.7, 4.4], "optB88-vdW": [1.0, 2.6, 4.6, 6.0], "RPBE": [-0.03, 0.9, 3.7, 5.5, 6.7], "bonds_at_the_saddle": "C–H 1.51 Å", "log10_prefactor": 13.4}, {"step": "CH4* → CH4(g)", "times": "33/2", "rev-vdW-DF2": [0.12, 0.12, 11.6, 11.6, 11.6], "r²SCAN+rVV10": [0.13, 0.13, 11.5, 11.5, 11.5], "optB88-vdW": [0.15, 0.15, 11.2, 11.3, 11.3], "RPBE": [-0.05, 0.0, 13.0, 13.1, 12.8], "log10_prefactor": 12.6}]}]}, "competing_reactions": {"fastest_steps_of_each_reactant_and_ligand": {"Co(acac)3*": [{"step": "Co(acac)3* → Co(CH3C(O)CHC(CH2)O)(acac)2* + H*", "values": "as above"}, {"step": "Co(acac)3* → Co(acac)2* + acac*", "note": "Its top is the highest of several saddles.", "rev-vdW-DF2": [-2.08, 0.36, 10.1, 10.7, 11.2], "r²SCAN+rVV10": [-2.05, 6.8, 8.0, 8.9], "optB88-vdW": [-1.8, 0.32, 10.6, 11.1, 11.5], "RPBE": [-1.2, 0.06, 13.0, 13.1, 13.1], "bonds_at_the_saddle": "Co–O 2.11 Å", "log10_prefactor": 13.9}, {"step": "Co(acac)3* → Co(acac)3(g)", "rev-vdW-DF2": [2.26, 2.26, -1.8, 2.5, 5.5], "r²SCAN+rVV10": [2.81, 2.81, -7.7, -2.3, 1.3], "optB88-vdW": [2.21, 2.21, -1.3, 2.9, 5.8], "RPBE": [-1.4, 0.0, 13.0, 13.1, 13.1], "log10_prefactor": 22.4}], "Al(CH3)3*": [{"step": "Al(CH3)3* → Al(CH3)2* + CH3*", "note": "Its top is the highest of several saddles.", "rev-vdW-DF2": [-0.59, 0.06, 11.9, 12.0, 12.0], "r²SCAN+rVV10": [-0.49, 0.08, 11.6, 11.8, 11.8], "optB88-vdW": [-0.59, 0.08, 11.6, 11.7, 11.8], "RPBE": [-0.69, 0.09, 11.5, 11.7, 11.8], "bonds_at_the_saddle": "Al–C 2.30 Å", "log10_prefactor": 12.5}, {"step": "Al(CH3)3* → Al(CH3)3(g)", "rev-vdW-DF2": [1.33, 1.33, 5.2, 7.5, 9.0], "r²SCAN+rVV10": [1.7, 1.7, 1.2, 4.2, 6.3], "optB88-vdW": [1.21, 1.21, 6.4, 8.5, 9.9], "RPBE": [0.18, 0.18, 13.0, 13.1, 13.1], "log10_prefactor": 19.1}], "H2*": [{"step": "H2* → H2(g)", "values": "as above"}, {"step": "H2* → 2 H*", "rev-vdW-DF2": [-1.43, 0.07, 10.5, 10.5, 10.6], "r²SCAN+rVV10": [-1.67, 0.01, 11.1, 11.1, 11.1], "optB88-vdW": [-1.3, 0.08, 10.3, 10.4, 10.5], "RPBE": [-1.2, 0.15, 9.6, 9.8, 10.0], "bonds_at_the_saddle": "H–H 0.76 Å", "log10_prefactor": 11.1}], "acac*": [{"step": "acac* → CH3C(O)CHC(CH2)O* + H*", "rev-vdW-DF2": [-0.35, 0.56, 8.0, 8.9, 9.5], "r²SCAN+rVV10": [-0.32, 0.63, 7.3, 8.3, 9.0], "optB88-vdW": [-0.31, 0.61, 7.5, 8.4, 9.1], "RPBE": [-0.24, 0.73, 6.2, 7.4, 8.2], "bonds_at_the_saddle": "C–H 1.50 Å", "log10_prefactor": 13.8}, {"step": "acac* → CH3CCHC(CH3)O* + O*", "rev-vdW-DF2": [-0.28, 0.57, 7.5, 8.5, 9.3], "r²SCAN+rVV10": [-0.36, 0.65, 6.7, 7.8, 8.6], "optB88-vdW": [-0.37, 0.45, 8.8, 9.6, 10.1], "RPBE": [-0.24, 0.53, 7.9, 8.9, 9.5], "bonds_at_the_saddle": "C–O 1.76 Å", "log10_prefactor": 13.5}, {"step": "acac* → CH3C(CH)O* + CH3CO*", "rev-vdW-DF2": [-0.08, 0.64, 7.1, 8.2, 9.0], "r²SCAN+rVV10": [-0.05, 0.81, 5.2, 6.7, 7.7], "optB88-vdW": [-0.1, 0.61, 7.4, 8.5, 9.3], "RPBE": [-0.33, 0.48, 8.7, 9.6, 10.2], "bonds_at_the_saddle": "C–C 1.85 Å", "log10_prefactor": 13.8}], "CH3*": [{"step": "CH3* → CH2* + H*", "values": "as above"}, {"step": "CH3* → CH3(g)", "rev-vdW-DF2": [2.3, 2.3, -7.2, -3.0, -0.2], "r²SCAN+rVV10": [2.32, 2.32, -7.3, -3.2, -0.3], "optB88-vdW": [2.18, 2.18, -5.8, -1.9, 0.8], "RPBE": [1.69, 1.69, -0.7, 2.3, 4.4], "log10_prefactor": 17.2}]}, "the_precursor_alone": {"about": "One dose and purge of the precursor on the clean face at 400 °C, in rev-vdW-DF2's simulation.", "gases_given_off_less_taken_up_per_nm2": {"H2(g)": 6.4, "Co(acac)3(g)": -0.66, "CO(g)": 0.4}, "left_on_each_nm2": {"O*": 3.6, "CCCHCC*": 1.0, "CCC*": 0.97, "Co*": 0.23, "C*": 0.23, "CCCCC*": 0.21}, "one_of_its_routes": "Co(acac)3(g) → Co(s) + 3 CCCHCC* + 9 H2(g) + 6 O*", "steps": [{"step": "Co(acac)3(g) → Co(acac)3*", "values": "as above"}, {"step": "Co(acac)3* → Co(CH3C(O)CHC(CH2)O)(acac)2* + H*", "values": "as above"}, {"step": "Co(CH3C(O)CHC(CH2)O)(acac)2* → Co(acac)2* + CH3C(O)CHC(CH2)O*", "values": "as above"}, {"step": "Co(acac)2* → Co(CH3C(O)CHC(CH2)O)(acac)* + H*", "values": "as above"}, {"step": "Co(CH3C(O)CHC(CH2)O)(acac)* → Co(acac)* + CH3C(O)CHC(CH2)O*", "values": "as above"}, {"step": "Co(acac)* → Co(CH3C(O)CHC(CH2)O)* + H*", "values": "as above"}, {"step": "Co(CH3C(O)CHC(CH2)O)* → Co* + CH3C(O)CHC(CH2)O*", "values": "as above"}, {"step": "CH3C(O)CHC(CH2)O* → CH3CCHC(CH2)O* + O*", "times": "3", "values": "as above"}, {"step": "CH3CCHC(CH2)O* → CH3CCHCCH2* + O*", "times": "3", "values": "as above"}, {"step": "CH3CCHCCH2* → CH3CCHCCH* + H*", "times": "3", "values": "as above"}, {"step": "CH3CCHCCH* → CH2CCHCCH* + H*", "times": "3", "values": "as above"}, {"step": "CH2CCHCCH* → CHCCHCCH* + H*", "times": "3", "values": "as above"}, {"step": "CHCCHCCH* → CHCCHCC* + H*", "times": "3", "values": "as above"}, {"step": "CHCCHCC* → CCCHCC* + H*", "times": "3", "values": "as above"}, {"step": "2 H* → H2*, with no saddle by assumption", "times": "9", "values": "as above"}, {"step": "H2* → H2(g)", "times": "9", "values": "as above"}, {"step": "Co* → Co(s)", "values": "as above"}]}, "by_thermodynamics": {"about": "Each reactant's most favourable overall reaction by itself or with the film, whatever its rate, among the calculated solids and this network's gases, by rev-vdW-DF2's free energy at 300 °C.", "Co(acac)3": {"reaction": "4 CoAl(s) + Co(acac)3(g) → 2 Al2O3(s) + 5 Co(s) + 39/4 C(s) + 21/4 CH4(g)", "electronic energy, and free energy at 200, 300 and 400 °C with each gas at 1 bar, in eV": {"rev-vdW-DF2": [-19.05, -21.28, -21.65, -22.0], "r²SCAN+rVV10": [-20.88, -23.1, -23.48, -23.82], "optB88-vdW": [-20.06, -22.29, -22.66, -23.01], "RPBE": [-15.67, -17.89, -18.27, -18.62]}, "agreement": "The functionals agree on the sign at 300 °C, where they differ by up to 5.21 eV, or 24% of its mean size."}, "Al(CH3)3": {"reaction": "Al(CH3)3(g) → 1/4 Al4C3(s) + 9/4 CH4(g)", "electronic energy, and free energy at 200, 300 and 400 °C with each gas at 1 bar, in eV": {"rev-vdW-DF2": [-1.58, -1.92, -1.98, -2.05], "r²SCAN+rVV10": [-1.71, -2.04, -2.11, -2.17], "optB88-vdW": [-1.54, -1.87, -1.94, -2.01], "RPBE": [-1.28, -1.62, -1.69, -1.75]}, "agreement": "The functionals agree on the sign at 300 °C, where they differ by up to 0.42 eV, or 22% of its mean size."}, "H2": "none"}, "decomposition_in_the_gas": {"method": "Single points in Gaussian bases in our DFT code, on PBE0-D3(BJ) structures, for the single steps that a search with the learned potential OrbMol-v2 found likeliest. Saddles have transition-state theory's rates, and bonds that break without one a ceiling, from rejoining at every collision. The rates are for 10 Pa of the vapour in 100 Pa of N2, and are forward ones alone, so less is lost where the products rejoin. Surfaces, chains and routes of several steps aren't counted, and can be far faster. Against 5 measured rates of silanes' and aluminium alkyls' eliminations at high pressure, the rates were off by a mean factor of 18.1 in ωB97M-V, 19.8 in PBE0-D3(BJ) and 86.0 in r²SCAN-D4. As free-energy barriers, in ωB97M-V, 8 differences between them of over 0.2 eV (0.68 on average) were 29% off, and 100% had the right sign. So ωB97M-V missed our pass mark (tenfold, with differences under 50% off and 85% right in sign). No transition metal's rate was checked, nor the slowing at low pressure. These rates aren't in the simulation.", "Co(acac)3": {"fastest_at_400_°C": "Co(acac)3 → Co(acac)2 + acac", "doubts": ["Some of these results are doubtful; see the notes after them."], "log10 of a ceiling on the calculated channels' forward rate per second at 200, 300 and 400 °C": {"ωB97M-V": [3.7, 6.5, 6.8], "PBE0-D3(BJ)": [6.1, 6.8, 6.8], "r²SCAN-D4": [-4.1, 0.7, 4.1], "ωB97M(2)": [-4.9, 0.1, 3.5]}, "notes_on_the_results": {"doubts": ["The fastest channel, Co(acac)3 → Co(acac)2 + acac, needs a change of spin, so its real rate may be lower by many powers of ten."]}}, "Al(CH3)3": {"fastest_at_400_°C": "Al(CH3)3 → Al(CH3)2 + CH3", "log10 of a ceiling on the calculated channels' forward rate per second at 200, 300 and 400 °C": {"ωB97M-V": [-21.6, -14.8, -9.9], "PBE0-D3(BJ)": [-18.9, -12.6, -8.1], "r²SCAN-D4": [-17.6, -11.4, -7.1], "ωB97M(2)": [-21.1, -14.3, -9.6], "CCSD(T)": [-20.3, -13.7, -9.0]}}, "H2": {"fastest_at_400_°C": "H2 → 2 H", "log10 of a ceiling on the calculated channels' forward rate per second at 200, 300 and 400 °C": {"ωB97M-V": [-39.8, -31.6, -25.8], "PBE0-D3(BJ)": [-38.0, -30.1, -24.5], "r²SCAN-D4": [-39.4, -31.3, -25.6], "ωB97M(2)": [-39.8, -31.6, -25.8], "CCSD(T)": [-40.2, -31.9, -26.1]}}}}, "simulated_growth": {"about": "Simulated every 25 °C. Growth is the metal's atoms a nm² in the last cycle, and counts from 0.15. It's unlimited, as in chemical vapour deposition, if it's over 30 or if a dose of the precursor by itself still deposits over a quarter as much after 200 to 1,900 s of it, on the shared steps, which lack any traps or routes that this cycle's add. That deposit may then still be changing, by tenfold or more. What one reactant deposits otherwise is named at about that share, and etching is a net loss of the metal. Such rates assume an endless supply of gas. Self-limited growth needn't be saturated, since the cycle may clear the residues that stop a reactant by itself. A window is where growth is self-limited, the metal's share of the deposit is within 9 at.% of the film's, the precursor doesn't go on depositing with its residues, and no foreign solid is named. One is named only if it's favoured at the end of every dose (in unlimited growth, of the precursor's), among the elements and the incomplete set of compounds, nearly all binary, that were calculated. The face also has to hold over one atom a nm² of each of its foreign elements, even if only in whole ligands, so a solid may be favoured within a window too. Of several, the one that gains most for each of its atoms is named, though another may be more stable. All four functionals put every checked deposition from a halide, a carbonyl or RuO4 too far uphill, by about half of its enthalpy's mean size, so a lack of growth, or etching, may be false even where they agree.", "doubt": "The precursor's carbon has no sink in the model's main runs, so any that stays shuts the face, and limits the growth by assumption. A lack of deposition by the precursor alone, or a window's upper end, is therefore no sign that it's stable. In the other limit, if its carbon can also become graphite with no barrier, which may be too easy, the precursor alone first goes on depositing at 550 °C in rev-vdW-DF2. Only bare C atoms and chains become graphite, so any other fragments can jam the face, and delay that by over 100 K.", "rev-vdW-DF2": {"outcomes": {"50 to 150 °C": "no growth of CoAl, with solid Al2O3 favoured", "175 to 225 °C": "no growth of CoAl", "250 to 275 °C": "no growth of CoAl, with solid Al4C3 favoured", "300 °C": "the cycles deposit an excess of the co-reactant's metal, with solid Al4C3 favoured", "325 to 375 °C": "self-limited growth, off the film's composition, with solid Al4C3 favoured", "400 to 550 °C": "self-limited growth, off the film's composition", "575 to 600 °C": "self-limited growth, off the film's composition; a dose converts or removes nearly all of the main solid within reach, so the amounts may depend on that assumed depth", "625 to 650 °C": "self-limited growth, off the film's composition"}, "°C": [100, 150, 200, 250, 300, 350, 400], "Co in a cycle": [0, 0, 0, 0, 0.016], "Al in a cycle": [0, 0, 0.12, 0.22, 1.6, 5.1, 5.8], "Co from the precursor alone, with no sink for its carbon": [0, 0, 0, 0, 0, 0, 0.017], "Co from the precursor alone, if its residues can form solids, and its carbon graphite, with no barrier": [0, 0, 0, 0, 0, 0, 0], "still_changing_in_the_last_cycle": "150 to 175 °C", "C left in broken ligands by its first dose": [12, 11, 10, 10, 10, 10, 9.6], "at_275_°C_where_the_cycles_give_no_growth": {"left_on_each_nm2": {"Al*": 14, "Al(CH3)*": 5.8, "CCCHCC*": 3.2, "AlH*": 0.76}, "most_limiting_step": "CHCCHCC* → CHCC* + CHC*, in the dose and purge of H2. Its barrier on the bare face is 1.64 eV. Made ten times faster both ways, it raises the growth a few cycles later from 0.0047 to 0.02, the most of 41 tried that pile up no residue. Over the last 20 of 200 more cycles the mean growth is 0.02 with that haste, and 0.0047 without."}}, "r²SCAN+rVV10": {"outcomes": {"50 to 200 °C": "no growth of CoAl, with solid Al2O3 favoured", "225 to 300 °C": "no growth of CoAl", "325 °C": "no growth of CoAl, with solid Al4C3 favoured", "350 °C": "the cycles deposit an excess of the co-reactant's metal, with solid Al4C3 favoured", "375 to 425 °C": "self-limited growth, off the film's composition, with solid Al4C3 favoured", "450 to 525 °C": "self-limited growth, off the film's composition", "550 to 575 °C": "self-limited growth, off the film's composition; a dose converts or removes nearly all of the main solid within reach, so the amounts may depend on that assumed depth", "600 to 650 °C": "self-limited growth, off the film's composition"}, "°C": [100, 150, 200, 250, 300, 350, 400], "Co in a cycle": [0, 0, 0, 0, 0, 0.017, 0.55], "Al in a cycle": [0, 0, 0.13, 0.15, 1.9, 5.7], "Co from the precursor alone, with no sink for its carbon": [0, 0, 0, 0, 0, 0, 0], "Co from the precursor alone, if its residues can form solids, and its carbon graphite, with no barrier": [0, 0, 0, 0.011, 0, 0, 0], "still_changing_in_the_last_cycle": "75, 200 to 225 and 275 to 325 °C", "C left in broken ligands by its first dose": [11, 11, 11, 11, 11, 10], "at_325_°C_where_the_cycles_give_no_growth": {"left_on_each_nm2": {"Al*": 14, "Al(CH3)*": 6.0, "CCCHCC*": 3.1, "H*": 0.85}, "most_limiting_step": "H2* → H2(g), in the dose and purge of Al(CH3)3. Its barrier on the bare face is 0.04 eV. Made ten times faster both ways, it raises the growth a few cycles later from 0.00017 to 0.0053, the most of 46 tried that pile up no residue. Over the last 20 of 200 more cycles the mean growth is 0.0053 with that haste, and 0.00017 without."}}, "optB88-vdW": {"outcomes": {"50 to 150 °C": "no growth of CoAl, with solid Al2O3 favoured", "175 to 200 °C": "no growth of CoAl", "225 °C": "no growth of CoAl, with solid C favoured", "250 °C": "no growth of CoAl, with solid Al4C3 favoured", "275 to 300 °C": "the cycles deposit an excess of the co-reactant's metal, with solid Al2O3 favoured", "325 to 375 °C": "self-limited growth, off the film's composition, with solid Al2O3 favoured", "400 °C": "self-limited growth, off the film's composition, with solid Al4C3 favoured", "425 to 500 °C": "self-limited growth, off the film's composition", "525 to 575 °C": "self-limited growth", "600 to 650 °C": "self-limited growth, off the film's composition"}, "°C": [100, 150, 200, 250, 300, 350, 400], "Co in a cycle": [0, 0, 0, 0.0064, 0.14, 0.43], "Al in a cycle": [0, 0, 0.12, 0.46, 2.5, 4.2, 5.0], "Co from the precursor alone, with no sink for its carbon": [0, 0, 0, 0, 0, 0, 0.013], "Co from the precursor alone, if its residues can form solids, and its carbon graphite, with no barrier": [0, 0, 0, 0.0071, 0, 0, 0], "still_changing_in_the_last_cycle": "200 and 250 °C", "C left in broken ligands by its first dose": [11, 11, 9.9, 9.9, 10, 9.9, 9.7], "at_250_°C_where_the_cycles_give_no_growth": {"left_on_each_nm2": {"Al*": 14, "Al(CH3)*": 6.5, "CCCHCC*": 3.0, "O*": 0.59}, "most_limiting_step": "The face is still slowly filling with O, of which the doses remove less than they bring."}}, "RPBE": {"outcomes": {"50 °C": "no growth of CoAl, with solid C favoured", "75 to 125 °C": "no growth of CoAl", "150 to 300 °C": "no growth of CoAl, with solid C favoured", "325 to 425 °C": "the cycles deposit an excess of the co-reactant's metal, with solid C favoured", "450 to 650 °C": "the cycles deposit an excess of the co-reactant's metal"}, "°C": [100, 150, 200, 250, 300, 350, 400], "Co in a cycle": [0, 0, 0, 0, 0, 0, 0], "Al in a cycle": [0, 0, 0, 0.15, 0.92, 5.3, 6.7], "Co from the precursor alone, with no sink for its carbon": [0, 0, 0, 0, 0, 0, 0], "Co from the precursor alone, if its residues can form solids, and its carbon graphite, with no barrier": [0, 0, 0, 0, 0, 0, 0], "still_changing_in_the_last_cycle": "225 to 250 °C", "C left in broken ligands by its first dose": [0, 0, 0, 0, 0, 0, 0], "at_300_°C_where_the_cycles_give_no_growth": {"left_on_each_nm2": {"Al*": 13, "Al(CH3)*": 6.0, "C*": 0.21}}}, "rev-vdW-DF2, if every adsorbate crowds every other": {"50 to 175 °C": "no growth of CoAl, with solid Al2O3 favoured", "200 to 325 °C": "no growth of CoAl, with solid C favoured", "350 to 475 °C": "no growth of CoAl", "500 to 650 °C": "self-limited growth, off the film's composition"}}, "one_simulated_cycle": {"about": "Cycle 50 of rev-vdW-DF2's simulation at 375 °C, on each nm². Only the largest amounts are given.", "doses": [{"dose": "Co(acac)3", "gases_given_off_less_taken_up": {"H2(g)": 5.5, "Co(acac)3(g)": -0.62, "CO(g)": 0.14}, "left_after_its_purge": {"Al*": 14, "O*": 3.5, "AlH*": 2.4, "CCCHCC*": 1.7, "CCC*": 0.54, "CCCCC*": 0.13}, "change_in_solids": {"Al(s)": -2.6, "Co2Al9(s)": 0.3}}, {"dose": "Al(CH3)3", "gases_given_off_less_taken_up": {"H2(g)": 16, "Al(CH3)3(g)": -5.7, "CO(g)": 3.5}, "left_after_its_purge": {"Al*": 14, "Al(CH3)*": 6.7, "CCCHCC*": 2.2, "CCC*": 1.8, "CCCCC*": 0.28, "Al(acac)*": 0.06}, "change_in_solids": {"Al(s)": 1.4}}, {"dose": "H2", "gases_given_off_less_taken_up": {"H2(g)": -26, "CH4(g)": 13, "C2H4(g)": 2.8, "AlH2(acac)(g)": 0.06, "CH3CCH(g)": 0.039}, "left_after_its_purge": {"Al*": 14, "AlH*": 2.7, "C*": 1.9}, "change_in_solids": {"Al(s)": 4.0}}]}, "simulated_window_up_to_400_°C": {"rev-vdW-DF2": "none", "r²SCAN+rVV10": "none", "optB88-vdW": "none", "RPBE": "none", "agreement": "No functional has one.", "rev-vdW-DF2, if every adsorbate crowds every other": "none", "self-limited growth, without the window's other conditions": {"rev-vdW-DF2": "325 to 400 °C", "r²SCAN+rVV10": "375 to 400 °C", "optB88-vdW": "325 to 400 °C", "RPBE": "none"}}}